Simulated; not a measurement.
{"formula": "MnFe(PO4)2", "space_group": "Pmn2_1", "property": "altermagnetism and spin splitting", "method": {"name": "r²SCAN+U (U = 1.7 eV on Mn and 2.5 eV on Fe)", "program": "dft", "known_error": "Its classing of a given order agreed with a second analysis for all 137 antiferromagnets in our tests, and r²SCAN overstated the largest splitting by 40% in the one metal that we set against photoemission (Yang et al., arXiv:2405.12575)."}, "notes": ["In the calculated order, spins are opposed in all of the Fe–Fe pairs at 3.84 Å and in all of the Mn–Mn pairs at 3.87 Å. The real crystal's pattern can be another.", "A mean splitting is over a k-mesh with points where symmetry allows no splitting, which in our tests made it typically 5% too low, and can hide most of a small one.", "The remaining notes are on the crystal's structure and ground state.", "In our tests on oxides, the gap in r²SCAN with a U missed measured ones by 0.5 eV on average, and was about as often too wide as too narrow.", "r²SCAN+U can choose the wrong magnetic order, or give one to a crystal that really has none."], "values": {"is_altermagnet": true, "largest_spin_moment_within_a_sphere_μB": 3.96, "wave_type": "d", "mean_splitting_in_the_top_1_eV_of_filled_states_eV": 0.015, "mean_splitting_in_the_bottom_1_eV_of_empty_states_eV": 0.01, "largest_splitting_in_those_filled_states_eV": 0.16, "is_clearly_below_other_sorts_of_order": true, "best_other_order_less_best_altermagnet_meV_per_magnetic_atom": 1.2}, "structure": {"cell": {"a": 5.898, "b": 9.765, "c": 4.81}, "sites": [["Mn", "2a", 0, 0.0354, 0], ["Fe", "2a", 0, 0.5249, 0.377], ["P", "2a", 0, 0.3446, 0.8255], ["P", "2a", 0, 0.8487, 0.5205], ["O", "2a", 0, 0.1914, 0.7655], ["O", "2a", 0, 0.3688, 0.136], ["O", "2a", 0, 0.6951, 0.5708], ["O", "2a", 0, 0.8735, 0.2061], ["O", "4b", 0.2021, 0.4189, 0.6777], ["O", "4b", 0.2035, 0.9185, 0.6665]], "relaxed_in": "r²SCAN+U (U = 1.7 eV on Mn and 2.5 eV on Fe)", "starting_structure": "a calculated one from the Alexandria database"}, "ground_state": {"method": "r²SCAN+U", "program": "dft", "energy_above_hull_meV_per_atom": 11, "magnetic_order": "antiferromagnetic"}, "notes_on_the_results": {"notes": ["It is an altermagnet, of d-wave type. No translation or inversion takes one spin's atoms to the other's, but a twofold screw rotation does. So the two spins' bands are split, with a sign that changes across two surfaces through Γ. Of the orders that were searched, the best that isn't an altermagnet lies 4.4 meV per Mn or Fe atom higher. That compares the best order of each sort on the structure and k-points of the search's rougher runs, and so leaves out what each gains by relaxing. An order that alternates from cell to cell is no altermagnet. For each of the 7 distinct ways to double the cell, the one that is most like this order was also run, with no atom moved from this order's own relaxed structure. The lowest of those, which alternates across the (010) planes, lies 1.2 meV per Mn or Fe atom higher. The energy that is given for the best other order counts the lowest of the doubled cells too.", "The splittings leave out spin–orbit coupling, and are between each band and the same band of the other spin at its k-point. The largest splitting found in the top 1 eV of the filled states is 0.16 eV, between −0.99 and −0.83 eV from the valence top, at a point near k = (0.5, 0.17, 0.25). Bands are paired in order of energy, which understates a splitting where they cross. Here k is in the reciprocal axes of the conventional cell."]}, "run_times": {"this_property": ["r²SCAN+U single point, 8 runs (spin-polarised): from 27 s (24 atoms, 96 k-points) to 49 s (48 atoms, 48 k-points) on 16 vCPUs (AMD EPYC), summing to 5.3 min."]}}